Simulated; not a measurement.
{"material": "amorphous Zr₆₃Si₂₃Ba₁₄ oxide", "family": "amorphous high-κ oxides", "design": {"base": "Zr", "second": "Ba", "second_percent": 14, "third": "Si", "third_percent": 23, "fourth": null, "fourth_percent": 0, "nitrogen": 0}, "nominal_atomic_percent": {"Ba": 4.9, "O": 65.03, "Si": 8.04, "Zr": 22.03}, "method": "One cell of this glass, which learned potentials quenched from the melt and DFT then relaxed. One cell's values scatter about the glass's. Springs kept the hot anions from pairing. So fast a quench leaves more disorder than a real glass has, and the composition may really crystallise or unmix. VASP then calculated the cells in r²SCAN+rVV10 at one k-point, without spin. A cell counts as relaxed if no force is over 0.15 eV/Å. A learned potential proposes how the ions follow a strain or a field, and directions in which it slides are pinned. That can leave one cell's modulus a fifth too high. The moduli are Voigt's averages, an upper bound. Neighbours are counted within 1.32 times the cation's usual distance to its three nearest anions, and their means are over the cations. The mean bond length averages each kind of bond's median. The formation energy is from the elements' crystals and molecules, whose runs had their own cutoff and k-meshes, with no correction. The electrons' responses are plain r²SCAN's. The spectrum is of independent electrons on a finer mesh, with the empty bands raised by HSE06's shift. Tauc's line is fitted where α is 30,000 to 200,000 per cm, and no gap is given where it ends well below the cells' lowest transitions. The index is at 633 nm, from ε∞ in a finite field, with that spectrum's dispersion.", "check_against_measurements": {"summary": "Against measurements on dense films and bulk glasses of oxides and oxynitrides, this method's mean error, and its root-mean-square error in a change, were: density 1% low and 5% (45 cases); Young's modulus 18% low and 21% (29 cases); index 1% high and 3% (34 cases); dielectric constant κ 3% low and 37% (76 cases); Tauc gap 13% low and 23% (31 cases, and 1 with no value). Over amorphous materials of all sorts, they were 1% high and 2% for 50 bond lengths, and 1% high and 13% for 53 coordination numbers. No formation energy or thermal conductivity was compared.", "properties": {"density": {"bar": "met", "least_change_taken_as_resolved": "12%"}, "Young's modulus": {"bar": "missed, with an error in a change of 21% (23% among films), against a bar of 11% and 64% for predicting no change", "least_change_taken_as_resolved": "26%"}, "refractive index": {"bar": "missed, with an error in a change of 4.1% among films, against a bar of 3.5% and 19% for predicting no change", "least_change_taken_as_resolved": "7%"}, "dielectric constant κ": {"bar": "missed, with an error in a change of 37% (45% among films), against a bar of 15% and 90% for predicting no change", "least_change_taken_as_resolved": "57%"}, "Tauc gap": {"bar": "missed, with an error in a change of 23%, against a bar of 9% and 39% for predicting no change", "least_change_taken_as_resolved": "26%"}, "mean bond length": {"bar": "missed, with an error in a change of 2.7% among films, against a bar of 2% and 22% for predicting no change", "least_change_taken_as_resolved": "4%"}, "mean coordination number": {"bar": "missed, with an error in a change of 13% (15% among films), against a bar of 10% and 69% for predicting no change", "least_change_taken_as_resolved": "17%"}}}, "known_limit": "In the comparison with measurements, five of nine films with much La or Zr had a calculated κ of 1.6 to 1.8 times the measured one, though two of LaLuO₃ had a third too little. So a rise in κ that comes from adding either may not be real.", "atoms_in_the_cell": {"Ba": 5, "O": 65, "Si": 8, "Zr": 22}, "density_g_per_cm3": 4.85, "youngs_modulus_gpa": 105.987, "mean_coordination": 6.057, "mean_bond_length_angstrom": 2.181, "formation_energy_ev_per_atom": -3.463, "static_dielectric_constant": 17.301, "refractive_index": 1.981, "tauc_gap_ev": 5.308, "bulk_modulus_gpa": 97.899, "shear_modulus_gpa": 40.16, "electronic_dielectric_constant": 3.812, "hse06_gap_between_levels_at_gamma_ev": 5.264, "failures": [], "structure_from_the_learned_potential": {"cubic_cell_side_angstrom": 11.084, "positions_angstrom": {"Ba": [[1.374, 4.388, 4.077], [6.793, 2.443, 8.146], [4.099, 9.461, 0.357], [6.18, 6.819, 9.211], [10.787, 0.876, 6.159]], "O": [[6.907, 7.48, 2.765], [7.757, 8.988, 4.709], [1.367, 6.548, 7.902], [5.706, 10.918, 6.213], [1.971, 7.166, 4.935], [3.484, 0.82, 0.213], [2.966, 10.677, 2.789], [4.842, 3.662, 1.749], [2.298, 2.528, 2.11], [9.035, 7.08, 0.61], [3.996, 4.514, 4.071], [6.713, 9.725, 0.606], [0.318, 9.716, 7.854], [8.451, 3.986, 6.47], [7.647, 0.397, 9.838], [3.135, 3.194, 10.775], [10.008, 7.848, 6.603], [3.271, 0.245, 6.302], [0.346, 10.346, 2.527], [7.798, 1.72, 5.733], [5.087, 6.668, 4.434], [7.943, 4.713, 1.995], [3.494, 7.431, 1.98], [10.574, 4.712, 8.587], [9.155, 10.748, 1.424], [0.23, 7.237, 10.707], [10.733, 1.624, 2.359], [3.774, 9.028, 4.574], [7.746, 4.753, 10.111], [1.96, 5.268, 10.002], [7.182, 6.408, 6.883], [9.877, 2.1, 9.142], [1.61, 2.34, 5.535], [5.666, 2.481, 10.587], [10.609, 4.028, 0.094], [5.684, 5.794, 0.712], [2.821, 8.586, 7.089], [0.014, 5.281, 6.119], [4.142, 1.681, 8.719], [7.805, 8.843, 9.491], [10.462, 5.243, 2.536], [2.74, 5.034, 1.634], [8.36, 2.435, 0.75], [6.249, 10.665, 3.538], [5.542, 9.949, 9.268], [0.523, 1.302, 10.899], [6.509, 3.742, 4.602], [4.554, 3.233, 6.37], [5.369, 8.273, 6.688], [1.348, 1.433, 8.414], [9.116, 3.167, 3.989], [1.428, 9.938, 0.309], [4.582, 1.894, 4.16], [8.63, 10.351, 7.121], [9.179, 0.051, 4.019], [9.41, 8.502, 2.601], [0.888, 9.637, 4.978], [8.574, 6.277, 4.706], [10.181, 10.032, 10.116], [2.952, 10.177, 9.079], [3.865, 6.071, 7.872], [3.147, 7.394, 10.08], [0.959, 7.786, 2.027], [1.726, 3.877, 7.817], [9.138, 6.834, 8.689]], "Si": [[6.936, 10.047, 10.089], [7.978, 3.213, 5.12], [2.679, 6.295, 8.951], [10.067, 0.159, 2.711], [3.286, 3.514, 1.307], [4.143, 1.944, 10.305], [0.692, 5.073, 7.541], [4.901, 3.357, 4.773]], "Zr": [[7.527, 9.41, 2.524], [9.335, 1.016, 10.715], [6.83, 7.333, 5.139], [1.157, 10.732, 9.475], [2.02, 8.89, 3.507], [8.868, 6.49, 2.661], [0.884, 8.292, 6.394], [7.549, 10.817, 5.484], [2.871, 2.164, 6.983], [1.969, 6.65, 0.577], [9.627, 3.467, 2.036], [3.818, 7.201, 5.978], [6.656, 3.97, 0.566], [0.561, 3.049, 9.6], [1.693, 0.669, 1.507], [9.102, 5.895, 6.757], [4.406, 11.021, 4.426], [9.61, 5.733, 10.33], [9.448, 8.97, 8.312], [10.612, 8.768, 0.872], [4.691, 5.897, 2.477], [4.268, 9.989, 7.554]]}}, "structure_relaxed_by_dft": {"cubic_cell_side_angstrom": 11.066, "positions_angstrom": {"Ba": [[1.373, 4.409, 4.064], [6.778, 2.433, 8.126], [4.089, 9.438, 0.363], [6.154, 6.816, 9.204], [10.744, 0.918, 6.187]], "O": [[6.879, 7.462, 2.767], [7.749, 8.972, 4.704], [1.361, 6.546, 7.887], [5.692, 10.91, 6.215], [1.955, 7.151, 4.924], [3.464, 0.81, 0.207], [2.961, 10.651, 2.786], [4.838, 3.658, 1.731], [2.294, 2.529, 2.102], [9.028, 7.082, 0.609], [3.993, 4.506, 4.043], [6.689, 9.719, 0.614], [0.317, 9.705, 7.85], [8.439, 3.978, 6.468], [7.638, 0.401, 9.829], [3.127, 3.18, 10.734], [9.979, 7.848, 6.59], [3.262, 0.242, 6.28], [0.341, 10.32, 2.521], [7.779, 1.719, 5.718], [5.076, 6.646, 4.439], [7.937, 4.703, 1.993], [3.472, 7.428, 1.994], [10.571, 4.697, 8.577], [9.128, 10.735, 1.431], [0.226, 7.232, 10.671], [10.718, 1.618, 2.345], [3.767, 9.005, 4.577], [7.73, 4.742, 10.086], [1.932, 5.239, 9.985], [7.162, 6.381, 6.883], [9.881, 2.099, 9.12], [1.605, 2.35, 5.512], [5.655, 2.461, 10.564], [10.601, 4.016, 0.094], [5.68, 5.791, 0.705], [2.81, 8.579, 7.074], [0.01, 5.268, 6.105], [4.149, 1.638, 8.688], [7.802, 8.823, 9.494], [10.455, 5.249, 2.51], [2.73, 5.028, 1.613], [8.347, 2.428, 0.749], [6.228, 10.646, 3.538], [5.539, 9.922, 9.255], [0.54, 1.304, 10.884], [6.511, 3.749, 4.574], [4.559, 3.239, 6.356], [5.371, 8.264, 6.672], [1.369, 1.437, 8.399], [9.132, 3.174, 3.993], [1.426, 9.912, 0.315], [4.585, 1.894, 4.142], [8.613, 10.342, 7.13], [9.172, 0.053, 4.033], [9.385, 8.489, 2.611], [0.893, 9.631, 4.969], [8.568, 6.266, 4.703], [10.164, 10.031, 10.111], [2.953, 10.139, 9.076], [3.856, 6.046, 7.856], [3.138, 7.364, 10.072], [0.93, 7.763, 2.029], [1.753, 3.88, 7.796], [9.124, 6.819, 8.68]], "Si": [[6.928, 10.033, 10.081], [7.975, 3.214, 5.108], [2.669, 6.268, 8.938], [10.049, 0.156, 2.717], [3.28, 3.512, 1.29], [4.137, 1.919, 10.275], [0.699, 5.061, 7.523], [4.903, 3.359, 4.754]], "Zr": [[7.509, 9.409, 2.522], [9.335, 1.021, 10.686], [6.815, 7.317, 5.139], [1.168, 10.713, 9.467], [2.012, 8.859, 3.493], [8.849, 6.485, 2.665], [0.872, 8.29, 6.384], [7.531, 10.797, 5.487], [2.876, 2.157, 6.958], [1.943, 6.643, 0.583], [9.619, 3.467, 2.029], [3.804, 7.197, 5.967], [6.651, 3.95, 0.562], [0.605, 3.063, 9.599], [1.681, 0.672, 1.52], [9.086, 5.886, 6.753], [4.384, 11.004, 4.412], [9.588, 5.721, 10.311], [9.433, 8.954, 8.308], [10.575, 8.757, 0.865], [4.699, 5.904, 2.474], [4.271, 9.978, 7.548]]}}, "run_times": ["melt and quench on the learned potential PET-MAD-S 1.6 (with VASP's single points, to correct its pressure), 6 runs (100 atoms): 3,883 to 5,803 s each on 4 vCPUs (AMD EPYC, Intel Xeon).", "r²SCAN+rVV10 relaxation in VASP, 6 runs (100 atoms): 286 to 2,163 s each on 16 vCPUs (AMD EPYC, Intel Xeon).", "r²SCAN response to a field in VASP, 4 runs (100 atoms): 1,108 to 2,619 s each on 16 vCPUs (AMD EPYC, Intel Xeon).", "r²SCAN+rVV10 force constants in VASP, 4 runs (100 atoms): 503 to 1,012 s each on 16 vCPUs (AMD EPYC, Intel Xeon).", "r²SCAN+rVV10 elastic constants in VASP, 6 runs (100 atoms): 824 to 1,420 s each on 16 vCPUs (AMD EPYC, Intel Xeon).", "HSE06 levels in VASP, 4 runs (100 atoms): 339 to 445 s each on 16 vCPUs (AMD EPYC).", "r²SCAN optical spectrum in VASP, 4 runs (100 atoms): 784 to 2,139 s each on 16 vCPUs (AMD EPYC, Intel Xeon)."]}